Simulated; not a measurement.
{"formula": "C5H7N3O2", "space_group": "P2_1/c", "property": "electric field gradients and quadrupole couplings", "method": {"name": "r²SCAN+rVV10", "program": "dft", "known_error": "In our tests on 74 crystals, 83 quadrupole couplings of various elements lay typically 10% from the measured ones, and within 25% four times in five, though small ones can be far off."}, "notes": ["The gradients are for atoms at rest. Vzz is the tensor's principal value of largest size. A coupling is the size of eQVzz/h, for the isotope's tabulated quadrupole moment Q (Stone, IAEA, INDC(NDS)-0833, 2021). A site's number counts its element's sites in the structure's order.", "Our tests had no ²H, and no ¹⁴N in a molecule. Where water or a CH₃, NH₃ or NH₄ group turns, a measured coupling is an average, and can be far smaller.", "The remaining notes are on the crystal's structure and ground state.", "In a crystal of molecules, the gap in r²SCAN+rVV10 was typically 35 to 45% narrower than by G₀W₀ in our tests."], "caution": "Some of these results are doubtful; see the notes after them.", "structure": {"cell": {"a": 3.708, "b": 7.778, "c": 21.323, "beta": 92.97}, "sites": [["C", "4e", -0.0177, 0.2153, 0.1423], ["C", "4e", 0.1429, 0.0578, 0.1286], ["C", "4e", 0.2111, 0.5887, 0.6705], ["C", "4e", 0.1936, 0.2271, 0.4859], ["C", "4e", 0.4748, 0.6376, 0.1829], ["H", "4e", -0.0634, 0.2119, 0.4595], ["H", "4e", 0.1227, 0.7392, 0.8144], ["H", "4e", 0.2346, 0.5784, 0.2006], ["H", "4e", 0.3556, 0.1763, 0.9637], ["H", "4e", 0.3321, 0.1038, 0.4884], ["H", "4e", 0.3474, 0.1807, 0.2782], ["H", "4e", 0.3867, 0.0487, 0.347], ["O", "4e", 0.1238, 0.5913, 0.7247], ["O", "4e", 0.3797, 0.7175, 0.6428], ["N", "4e", -0.0203, 0.1872, 0.591], ["N", "4e", 0.135, 0.2139, 0.0489], ["N", "4e", 0.2383, 0.0612, 0.0687]], "relaxed_in": "r²SCAN+rVV10", "starting_structure": "a measured one from the Crystallography Open Database"}, "values": {"sites": {"C1": {"Vzz_1e21_V_per_m2": -2.28, "asymmetry": 0.94}, "C2": {"Vzz_1e21_V_per_m2": -1.17, "asymmetry": 0.08}, "C3": {"Vzz_1e21_V_per_m2": -3.1, "asymmetry": 0.98}, "C4": {"Vzz_1e21_V_per_m2": 4.03, "asymmetry": 0.19}, "C5": {"Vzz_1e21_V_per_m2": 5.31, "asymmetry": 0.02}, "H1": {"Vzz_1e21_V_per_m2": 2.76, "asymmetry": 0.08, "isotope": "2H", "quadrupole_coupling_size_MHz": 0.191, "highest_NQR_line_MHz": 0.147}, "H2": {"Vzz_1e21_V_per_m2": 2.77, "asymmetry": 0.07, "isotope": "2H", "quadrupole_coupling_size_MHz": 0.192, "highest_NQR_line_MHz": 0.147}, "H3": {"Vzz_1e21_V_per_m2": 2.72, "asymmetry": 0.09, "isotope": "2H", "quadrupole_coupling_size_MHz": 0.188, "highest_NQR_line_MHz": 0.145}, "H4": {"Vzz_1e21_V_per_m2": 2.67, "asymmetry": 0.06, "isotope": "2H", "quadrupole_coupling_size_MHz": 0.184, "highest_NQR_line_MHz": 0.141}, "H5": {"Vzz_1e21_V_per_m2": 2.83, "asymmetry": 0.07, "isotope": "2H", "quadrupole_coupling_size_MHz": 0.196, "highest_NQR_line_MHz": 0.15}, "H6": {"Vzz_1e21_V_per_m2": 2.75, "asymmetry": 0.08, "isotope": "2H", "quadrupole_coupling_size_MHz": 0.19, "highest_NQR_line_MHz": 0.146}, "H7": {"Vzz_1e21_V_per_m2": 2.76, "asymmetry": 0.1, "isotope": "2H", "quadrupole_coupling_size_MHz": 0.19, "highest_NQR_line_MHz": 0.148}, "O1": {"Vzz_1e21_V_per_m2": -14.5, "asymmetry": 0.09, "isotope": "17O", "quadrupole_coupling_size_MHz": 9.0, "highest_NQR_line_MHz": 2.7}, "O2": {"Vzz_1e21_V_per_m2": 15.3, "asymmetry": 0.35, "isotope": "17O", "quadrupole_coupling_size_MHz": 9.49, "highest_NQR_line_MHz": 2.78}, "N1": {"Vzz_1e21_V_per_m2": -9.3, "asymmetry": 0.53, "Vzz_axis": "at 35° to its shortest bond (to C)", "isotope": "14N", "quadrupole_coupling_size_MHz": 4.6, "highest_NQR_line_MHz": 4.06}, "N2": {"Vzz_1e21_V_per_m2": -5.99, "asymmetry": 0.72, "Vzz_axis": "at 89° to its shortest bond (to N)", "isotope": "14N", "quadrupole_coupling_size_MHz": 2.96, "highest_NQR_line_MHz": 2.75}, "N3": {"Vzz_1e21_V_per_m2": -9.41, "asymmetry": 0.38, "Vzz_axis": "at 67° to its shortest bond (to N)", "isotope": "14N", "quadrupole_coupling_size_MHz": 4.65, "highest_NQR_line_MHz": 3.93}}}, "ground_state": {"method": "r²SCAN+rVV10", "program": "dft", "energy_above_hull_meV_per_atom": 284, "magnetic_order": "none"}, "notes_on_the_results": {"notes": ["By Löwdin's projections, N1's p orbital along the axis of Vzz holds 1.55 electrons, and the two across it 1.11 each on average; N2's p orbital along the axis of Vzz holds 1.40 electrons, and the two across it 1.09 each on average; N3's p orbital along the axis of Vzz holds 1.54 electrons, and the two across it 1.10 each on average. These counts move charge from anions to cations, so they compare only between sites with like neighbours, and to about 0.03 electron. In our tests such counts followed large changes of a gradient, but not always those of about 10%.", "Where the asymmetry is near 1, Vzz's sign and axis say little.", "The remaining notes are on the crystal's structure and ground state.", "Its volume ends 10% smaller and its cell's a ends 6% shorter than in the measured structure from which it began. The calculation leaves out thermal and zero-point expansion."]}, "run_times": {"this_property": ["r²SCAN+rVV10 single point with electric field gradients (68 atoms, 60 k-points): 21 s on 16 vCPUs (Intel Xeon).", "r²SCAN+rVV10 single point (68 atoms, 60 k-points): 40 s on 16 vCPUs (Intel Xeon).", "Together these used 16 vCPU-minutes."]}}